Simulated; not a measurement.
{"formula": "Zn3MnS4", "space_group": "P-43m", "property": "magnetic ordering temperature, exchange couplings and magnons", "method": {"name": "r²SCAN fit to collinear orders' energies, with a classical Monte Carlo", "program": "The DFT code and UppASD 6.0.2", "known_error": "On insulators in our tests, it came within a quarter of the measured ordering temperature for 8 of 17, and was mostly too high."}, "notes": ["The couplings are from the energies of collinear orders, with the relaxed crystal held. 10 runs were made, in cells of up to 32 atoms. The k-meshes have 24 to 45 points.", "The magnons are from linear spin-wave theory without anisotropy.", "The Curie–Weiss temperature is much rougher than an ordering temperature, and can have the wrong sign where couplings compete.", "A coupling's neighbours are the number of such pairs that an atom of its first site has, on average.", "With the same couplings, quantum spins S would have mean-field and Curie–Weiss temperatures (S + 1)/S times as large as these classical ones.", "For Cr, Mn, Fe and Ni, r²SCAN's couplings are about 1.2 to 2.2 times too strong (judging by Alaei et al., arXiv:2504.15764). Classical spins order too low, which partly hides that in the temperature.", "The remaining notes are on the crystal's structure and ground state.", "r²SCAN can choose the wrong magnetic order, or give one to a crystal that really has none."], "caution": "Some of these results are doubtful; see the notes after them.", "structure": {"cell": {"a": 5.44}, "sites": [["Zn", "3c", 0, 0.5, 0.5], ["Mn", "1a", 0, 0, 0], ["S", "4e", 0.2546, 0.2546, 0.2546]], "relaxed_in": "r²SCAN", "starting_structure": "a calculated one from the Alexandria database"}, "values": {"neel_temperature_K": 11, "mean_field_temperature_K": 21, "curie_weiss_temperature_K": -63, "model_keeps_the_order": true, "magnon_bandwidth_meV": 3.9, "fastest_magnon_speed_km_per_s": 3.1, "slowest_magnon_speed_km_per_s": 1.0, "mean_spins_with_what_they_induce_μB": {"Mn": 5.0}, "chief_couplings": [{"pair": "Mn–Mn", "distance_Å": 5.44, "neighbours": 6, "spins": "67% opposed", "J_meV": -0.46}, {"pair": "Mn–Mn", "distance_Å": 7.69, "neighbours": 12, "spins": "67% opposed", "J_meV": -1.12}]}, "ground_state": {"method": "r²SCAN", "program": "dft", "energy_above_hull_meV_per_atom": 17, "magnetic_order": "antiferromagnetic"}, "notes_on_the_results": {"notes": ["They are fitted to E = −Σ J e·e over pairs of unit vectors, so a positive J favours parallel spins. There are 2 couplings, out to 7.7 Å, which take in those of longer bonds. The fit misses the energies by 0.07 meV per spin, where those energies span 11 meV per spin.", "All of one atom's couplings add up to: Mn +5.41 meV. In such a sum each counts as positive where it favours this order. In the model, parallel spins lie 11 meV per spin above this order, with the structure held.", "In the model this order is stable against every small turn, so no spiral, canting or other order lies lower.", "Couplings that oppose this order cancel 50% of those that favour it. The Monte Carlo's figure is sensitive to errors in that share.", "The remaining notes are on the crystal's structure and ground state.", "Another structure of this formula, one from the Materials Project in space group P3m1, lies 6 meV per atom below the crystal.", "Without a U, the gap in r²SCAN of a compound with moments on an open d shell can be several times too narrow."]}, "run_times": {"this_property": ["r²SCAN single point, 6 runs (16 atoms, spin-polarised): from 12 s (3×3×3 k-mesh) to 20 s (45 k-points) on 4 vCPUs (AMD EPYC), summing to 93 s.", "r²SCAN single point, 4 runs (32 atoms, spin-polarised): from 11 s (3×3×3 k-mesh) to 14 s (24 k-points) on 16 vCPUs (AMD EPYC), summing to 51 s.", "UppASD, classical Heisenberg Monte Carlo temperature scan with the model's ground state and spin waves (2 spins and 18 couplings per cell, supercells of some thousands of spins): 28 s on 16 vCPUs (AMD EPYC).", "Together these used 27 vCPU-minutes."]}}